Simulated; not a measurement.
{"formula": "La6Co2Ir", "space_group": "P-31m", "property": "magnetic ground state among collinear orders", "method": {"name": "r²SCAN+rVV10", "program": "dft", "known_error": "On metals of V to Ni other than oxides and halides in our tests, it told rightly whether a magnet has a net moment or is an antiferromagnet in 82 of 96, made strong magnets' net moments 14% too large on average, and gave moments to 13 of 22 that have no magnetic order. Its competing phases and elements may have used any of our builds. Put on one zero, their energies agreed within 0.13 meV per atom in nine of ten, but about one magnetic run in fifty ended in another state."}, "notes": ["The moments are spins alone, and a site's is that within a sphere whose radius is about 0.4 of its atom's shortest bond.", "The values with spin–orbit coupling rest on a further run, with no atom moved and the spins started along c. All the others leave it out.", "The polarisation is averaged over about 0.1 eV.", "r²SCAN puts the magnetic metals Cr, Fe and Co too low in energy beside many of their compounds, so one that has been made can seem unstable, most of all where that element is among its competing phases.", "This is the lowest state found from two collinear starts."], "caution": "Some of these results are doubtful; see the notes after them.", "structure": {"cell": {"a": 7.095, "c": 6.557}, "sites": [["La", "6k", 0.3433, 0, 0.2244], ["Co", "2c", "1/3", "2/3", 0], ["Ir", "1a", 0, 0, 0]], "relaxed_in": "r²SCAN+rVV10", "starting_structure": "a calculated one from the Alexandria database"}, "values": {"magnetic_order": "ferromagnetic", "kind_of_order_is_decided_in_this_method": false, "net_moment_μB_per_formula_unit": 0.51, "magnetisation_T": 0.021, "site_moments_μB": {"Co": 0.04}, "spin_polarisation_at_fermi_level_percent": 8, "with_spin_orbit": {"net_spin_moment_μB_per_formula_unit": 0.77}, "without_it_on_the_same_k_points": {"net_spin_moment_μB_per_formula_unit": 0.79}}, "ground_state": {"method": "r²SCAN+rVV10", "program": "dft", "energy_above_hull_meV_per_atom": 118}, "notes_on_the_results": {"notes": ["The magnetic order is undecided, since no order with opposed spins was tried. The values are for parallel spins. DFT often gives a metal weak moments that the real one lacks, so this one's may not be real.", "Its states at the Fermi level have no value with spin–orbit coupling, since the ground state and the further runs with it and without it don't all have the same net moment, which may or may not be the coupling's doing."]}}